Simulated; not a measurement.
{"formula": "Ga4Sb3As", "space_group": "I-42m", "property": "point defect", "of": {"defect": "Mn on Ga's site"}, "method": {"name": "r²SCAN+rVV10 supercell at one k-point, searched from several starting structures in PBEsol, corrected for its size, and set against HSE06's band edges", "program": "VASP 6.6.1, with our DFT code for the band edges and the permittivity, and pydefect 0.10.1 for the correction", "known_error": "Twenty-nine levels of Ti to Cu, nearly all in tetrahedral semiconductors, were 0.2 eV from measured ones on average, but both in gaps of over 3.5 eV were 0.8 too high; formation energies were 0.5 eV off for Schottky and Frenkel pairs, nearly all in halides, and a like calculation of neutral oxygen vacancies was 0.8 eV off."}, "notes": ["Charges from +4 to −4 were calculated, in a supercell of 48 atoms whose images lie 11.2 Å apart. There, at one mean-value k-point, away from Γ, VASP relaxed 44 defect structures with PBEsol, and then, with r²SCAN+rVV10, the best at each charge that the defect held. A relaxation stops, often at its first step in the second functional, once it is predicted to gain under 4 meV more in the first or 8 meV in the second, and that gain is counted. One that runs out of steps may have up to 50 meV left. The size correction (after Kumagai and Oba) uses a static permittivity of 14.6, from our DFT code's perturbation theory with r²SCAN. That functional gives this crystal a direct gap of only 0.52 eV, so the permittivity is a rough one, from a coarse k-mesh that avoids the points of high symmetry.", "Where Mn has a partly filled d or f shell, its levels are less sure, since r²SCAN misplaces such a shell.", "The remaining notes are on the crystal's structure and ground state.", "Without spin–orbit coupling, a narrow gap in r²SCAN+rVV10 of a compound of Sb, Te, Hg or Tl can be too wide as well as too narrow.", "With spin–orbit coupling a gap in r²SCAN+rVV10 is usually too narrow, so it needn't be nearer the real one than the gap without."], "caution": "Some of these results are doubtful; see the notes after them.", "values": {"host_band_gap_eV": 0.87, "stable_charges": [0, -1], "transition_levels": [{"charges": "0/-1", "above_valence_band_eV": 0.2, "below_conduction_band_eV": 0.67}], "formation_energy_with_fermi_level_at_valence_band_top_eV": {"0": 0.85, "-1": 1.05, "-2": 2.92}, "formation_energy_with_fermi_level_in_mid_gap_eV": 0.62, "growth_for_these_energies": {"favours_the_defect": "most", "chemical_potentials_from_elements_at_0_K_eV": {"Mn": -0.29, "Ga": -0.22}, "in_equilibrium_with": ["the phases into which the crystal would decompose, in its place", "solid GaAs from the Materials Project", "solid MnSb from the Materials Project"]}, "unpaired_electrons": {"0": 4, "-1": 5}}, "structure": {"cell": {"a": 5.991, "c": 11.97}, "sites": [["Ga", "8i", 0.2371, 0.2371, 0.3794], ["Sb", "2a", 0, 0, 0], ["Sb", "4d", 0, 0.5, 0.25], ["As", "2b", 0, 0, 0.5]], "relaxed_in": "r²SCAN+rVV10", "starting_structure": "a calculated one from the Open Quantum Materials Database"}, "ground_state": {"method": "r²SCAN+rVV10", "program": "our DFT code", "energy_above_hull_meV_per_atom": 15, "magnetic_order": "none"}, "notes_on_the_results": {"notes": ["Aligned by the mean electrostatic potential, HSE06's valence-band top lies 0.14 eV below r²SCAN+rVV10's, and its conduction-band bottom 0.23 eV above r²SCAN+rVV10's, whose gap is 0.50 eV with the supercell's settings. These values leave out spin–orbit coupling, which narrows the ground state's gap by 0.19 eV. Unless it is said below, a deep level stays put while those edges move, so its depth changes by that edge's shift.", "At a charge of 0 the hole has a wide orbital made of the band's own states, so that hole's energy is counted from the valence-band top, and moves with it from r²SCAN to HSE06.", "At a charge of 0, with four unpaired electrons and 89% of the atoms' spin on one Mn, it has 1 As at 2.45 Å and 3 Sb at 2.67 Å, where Ga had 1 As at 2.47 Å and 3 Sb at 2.63 to 2.65 Å. At a charge of −1, with five unpaired electrons and 93% of the atoms' spin on one Mn, it has 1 As at 2.47 Å and 3 Sb at 2.66 to 2.69 Å, where Ga had 1 As at 2.47 Å and 3 Sb at 2.63 to 2.65 Å.", "These energies put the crystal 15 meV per atom above its competing phases of other formulas, which is within the functional's error, so it is taken as level with them, which narrows the chemical potentials' range or fixes them.", "The following capture's numbers are only for information, and aren't settled, since a carrier has a wide orbital, which so small a cell confines. At a charge of 0 the defect can capture an electron from the conduction-band bottom, which frees 0.67 eV. The atoms then move, by 1.2 amu^½ Å in mass-weighted distance, and give 0.07 eV to phonons, so the emission peaks at 0.60 eV. They relax too little within the cell for the phonons' energy to be told from noise, but by a classical estimate the band is 0.14 eV wide at half its height at 300 K. As it came, that energy is 24 meV, for a Huang–Rhys factor of 2.9, which is only for information. The two states' parabolas cross 1.3 eV up, which is the classical barrier to capture without light. Any error in HSE06's gap passes into these energies.", "With the Fermi level at the valence-band top, the formation energy is 1.16 eV at a charge of +1, 4.85 eV at −3 and 7.28 eV at −4. By these runs those charges are never stable, and in a larger cell the defect may not keep them.", "Elemental Mn is taken as antiferromagnetic, body-centred cubic δ-Mn. That came out below α-Mn, the real form at room temperature, in the collinear magnetic orders that we calculated.", "At a charge of −2, where it isn't stable, the last carriers may be the band's own, which only so small a cell holds near the defect. Only the nearest neighbours are listed, so longer bonds may be left out."]}, "run_times": {"this_property": ["Our DFT code, r²SCAN single point, 2 runs (8 atoms): 8 s (75 k-points) and 8 s (200 k-points) on 4 vCPUs (Intel Xeon 6975P-C).", "Our DFT code, r²SCAN single point with band energies, 3 runs (8 atoms): from 7 s (147 k-points, bands at 3 k-points) to 19 s (147 k-points, bands at 70 k-points) on 4 vCPUs, summing to 34 s.", "Our DFT code, HSE06 single point with band energies (8 atoms, 75 k-points, bands at 1 k-point): 43 s on 16 vCPUs (AMD EPYC).", "Our DFT code, r²SCAN DFPT permittivity and Born charges with their ground state (8 atoms, 75 k-points): 12 min on 4 vCPUs (AMD EPYC).", "Our DFT code, r²SCAN DFPT Γ-point phonons with their ground state (8 atoms, 75 k-points): 5.8 min on 16 vCPUs (AMD EPYC).", "pydefect, finite-size charge corrections, 47 runs: 2 to 3 s each on 4 vCPUs, summing to 95 s.", "Its runs, timed or not, include those on the perfect crystal, and any on an element, but not those behind its hull of competing phases."]}}